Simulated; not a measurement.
{"formula": "SrLa2YFe", "space_group": "P4/mmm", "property": "plasma frequency and Fermi velocity", "method": {"name": "r²SCAN", "program": "The DFT code and BoltzTraP2 26.3.1", "known_error": "In our tests on 28 metals, its plasma frequencies missed the measured ones by 13% in the median and were mostly too high, most of all in the magnets Fe and FeSn, at 1.7 and 2.6 times the measured."}, "notes": ["BoltzTraP2 interpolated the bands from 1024 irreducible k-points. The sums over the Fermi surface are at 300 K, without spin–orbit coupling. The plasma frequency is Drude's, unscreened. All electrons are taken to have one mean free path λ, which isn't calculated. Correlations that make electrons heavier are left out.", "These are the figures of the magnetic order that is given, and can change much with that order.", "The remaining notes are on the crystal's structure and ground state.", "r²SCAN puts the magnetic metals Cr, Fe and Co too low in energy beside many of their compounds, so one that has been made can seem unstable, most of all where that element is among its competing phases.", "r²SCAN can give a metal moments that are too large, or that the real one lacks, and can choose the wrong order."], "values": {"plasma_frequency_eV": 1.99, "rms_fermi_velocity_1e5_m_per_s": 2.72, "resistivity_times_mean_free_path_1e-16_ohm_m2": 35.9, "lowest_plasma_frequency_eV": 1.57, "highest_plasma_frequency_eV": 2.64, "resistivity_times_mean_free_path_along_best_axis_1e-16_ohm_m2": 21.0, "resistivity_times_mean_free_path_along_worst_axis_1e-16_ohm_m2": 55.4}, "structure": {"cell": {"a": 5.567, "c": 5.718}, "sites": [["Sr", "1a", 0, 0, 0], ["La", "2e", 0, 0.5, 0.5], ["Y", "1c", 0.5, 0.5, 0], ["Fe", "1d", 0.5, 0.5, 0.5]], "relaxed_in": "r²SCAN", "starting_structure": "a calculated one from the Alexandria database"}, "ground_state": {"method": "r²SCAN", "program": "dft", "energy_above_hull_meV_per_atom": 188, "magnetic_order": "antiferromagnetic"}, "notes_on_the_results": {"notes": ["The plasma frequency is 1.57 eV in the ab plane and 2.64 along c, with a root mean square of 1.99. On their own k-mesh, these sums have 0.73 states per eV and atom at the Fermi level.", "The resistivity times λ is 55.4 × 10⁻¹⁶ Ω m² in the ab plane and 21.0 along c, with a harmonic mean of 35.9."]}, "run_times": {"this_property": ["r²SCAN single point with band energies, 10 runs (10 atoms, 250 k-points, spin-polarised): from 21 s (bands at 30 k-points) to 2.6 min (bands at 512 k-points) on 16 vCPUs, summing to 11 min.", "BoltzTraP2, band interpolation and Boltzmann transport, 5 runs (10 atoms, 18 bands): from 3 s (30 irreducible k-points) to 12 s (1,024 irreducible k-points) on 4 vCPUs (AMD EPYC), summing to 27 s.", "Together these used 3.0 vCPU-hours."]}}